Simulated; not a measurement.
{"formula": "BiSb3Te6", "space_group": "R3m", "property": "dielectric response", "method": {"name": "r²SCAN perturbation theory for the field, and r²SCAN+rVV10 finite displacements for the vibrations, at 0 K", "program": "dft", "known_error": "In our tests of r²SCAN on salts of Pb or Bi, without spin–orbit coupling, the static permittivity was typically 17% from the measured one and up to 68% (12 crystals), and the electronic permittivity was typically 26% too low where it was over 10 (6 crystals)."}, "notes": ["r²SCAN can greatly overstate the polar distortion of a salt of Pb or Bi, and the frequencies and the static permittivity may then be well off.", "The indices and the reflectance, at normal incidence, hold well below the gap and above the vibrations, and the polarisability is by Clausius and Mossotti's relation. A single permittivity is a mean over directions, and the single index and the reflectance follow from the mean electronic permittivity. The principal indices are listed lowest first, and the birefringence is their spread.", "Tensors have x along a and y in the plane of a and b, and a Born tensor is that of the atom at its site's listed position, with a row for each direction of the field. An element's sites are numbered in the structure's order.", "The listed frequencies are harmonic, at Γ and transverse, with each degenerate set given once. Stability away from Γ wasn't calculated.", "The static permittivity is for a cell that keeps its shape, so it leaves out any part from a piezoelectric strain.", "The remaining notes are on the crystal's structure and ground state.", "The ground state's two gaps alone don't show whether spin–orbit coupling has inverted the bands.", "Without spin–orbit coupling, the gap in r²SCAN+rVV10 of a compound of Pb, Bi or Po can be far wider than the real one, as it is in PbTe and Bi₂Te₃.", "With spin–orbit coupling a gap in r²SCAN+rVV10 is usually too narrow, unless the bands are inverted, so it needn't be nearer the real one than the gap without."], "caution": "Some of these results are doubtful; see the notes after them.", "values": {"static_permittivity": 131, "electronic_permittivity": 33.3, "ionic_permittivity": 97.5, "refractive_index": 5.77, "principal_refractive_indices": [4.781, 6.205, 6.205], "birefringence": 1.425, "reflectance_below_the_gap": 0.496, "electronic_polarisability_Å3_per_formula_unit": 73.0, "static_permittivity_tensor": [[182, 0, 0], [0, 182, 0], [0, 0, 28.2]], "electronic_permittivity_tensor": [[38.5, 0, 0], [0, 38.5, 0], [0, 0, 22.9]], "born_charges_e": [{"site": "Bi", "mean": 6.35, "tensor": [[7.67, 0, 0], [0, 7.67, 0], [0, 0, 3.69]]}, {"site": "Sb1", "mean": 7.03, "tensor": [[9.04, 0, 0], [0, 9.04, 0], [0, 0, 3.01]]}, {"site": "Sb2", "mean": 7.01, "tensor": [[9.04, 0, 0], [0, 9.04, 0], [0, 0, 2.95]]}, {"site": "Sb3", "mean": 6.75, "tensor": [[8.63, 0, 0], [0, 8.63, 0], [0, 0, 2.98]]}, {"site": "Te1", "mean": -4.09, "tensor": [[-5.64, 0, 0], [0, -5.64, 0], [0, 0, -0.99]]}, {"site": "Te2", "mean": -5.72, "tensor": [[-6.27, 0, 0], [0, -6.27, 0], [0, 0, -4.6]]}, {"site": "Te3", "mean": -4.08, "tensor": [[-5.7, 0, 0], [0, -5.7, 0], [0, 0, -0.85]]}, {"site": "Te4", "mean": -3.66, "tensor": [[-4.86, 0, 0], [0, -4.86, 0], [0, 0, -1.25]]}, {"site": "Te5", "mean": -5.78, "tensor": [[-6.62, 0, 0], [0, -6.62, 0], [0, 0, -4.11]]}, {"site": "Te6", "mean": -3.81, "tensor": [[-5.3, 0, 0], [0, -5.3, 0], [0, 0, -0.83]]}], "infrared_active_frequencies_cm-1": [15, 25, 41, 46, 61, 63, 68, 82, 103, 104, 109, 112, 113, 117, 145, 160, 169, 171], "permittivity_that_each_adds": [2.33, 0.0, 0.16, 0.02, 0.01, 92.9, 0.0, 0.01, 0.13, 0.03, 0.09, 0.93, 0.05, 0.02, 0.52, 0.27, 0.02, 0.0], "other_optical_frequencies_cm-1": [], "highest_polar_longitudinal_frequency_cm-1": 171}, "structure": {"cell": {"a": 4.31, "c": 62.267}, "sites": [["Bi", "3a", 0, 0, 0], ["Sb", "3a", 0, 0, 0.1034], ["Sb", "3a", 0, 0, 0.4999], ["Sb", "3a", 0, 0, 0.6017], ["Te", "3a", 0, 0, 0.1937], ["Te", "3a", 0, 0, 0.2999], ["Te", "3a", 0, 0, 0.4097], ["Te", "3a", 0, 0, 0.6949], ["Te", "3a", 0, 0, 0.8017], ["Te", "3a", 0, 0, 0.9081]], "relaxed_in": "r²SCAN+rVV10", "starting_structure": "a calculated one from the Materials Project"}, "ground_state": {"method": "r²SCAN+rVV10", "program": "dft", "energy_above_hull_meV_per_atom": 0, "magnetic_order": "none"}, "notes_on_the_results": {"notes": ["The least direct gap is only 0.39 eV in r²SCAN, whose gaps are usually too narrow, and spin–orbit coupling is left out, so the electronic permittivity and the figures that follow from it may be far off.", "Of the 97.5 that the ions add to the mean permittivity, 92.9 comes from the vibration at 63 cm⁻¹ (kinetic energy 49% Sb and 43% Te). The lowest vibration that adds 0.1 or more is at 15 cm⁻¹ (45% Te, 38% Sb and 17% Bi), and adds 2.33. The polar vibrations' mean frequency, weighted by what each adds and taken over inverse squares, is 54 cm⁻¹.", "The lowest optical vibration's kinetic energy is 45% Te, 38% Sb and 17% Bi, and the highest one's 63% Sb and 37% Te.", "The lowest frequency is too near zero to tell whether the crystal would distort, since for such a vibration a real one under 20 cm⁻¹ can't be told from an imaginary one.", "Spin–orbit coupling more than halves the gap in r²SCAN+rVV10, so these values, which leave it out, may be far off."]}, "run_times": {"this_property": ["r²SCAN+rVV10 finite-difference Γ-point phonons with their ground state (10 atoms, 169 k-points): 2.5 min on 16 vCPUs (AMD EPYC).", "r²SCAN DFPT permittivity and Born charges with their ground state (10 atoms, 169 k-points, further k-points of its own for the field's response): 1.8 min on 16 vCPUs (AMD EPYC).", "Together these used 70 vCPU-minutes."]}}